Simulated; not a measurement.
{"formula": "LiBO2", "space_group": "I-42d", "property": "Seebeck coefficient against doping and temperature", "of": {"carriers": "holes"}, "method": {"name": "Boltzmann equation at a constant relaxation time, on r²SCAN's bands with spin–orbit coupling", "program": "The DFT code and BoltzTraP2 26.3.1", "known_error": "In our only tests with gaps over 1 eV in r²SCAN, on three oxides and TiCoSb, whose gaps reach 2.2 eV, it fell short of all 14 measured coefficients, typically by a third."}, "notes": ["BoltzTraP2 interpolated the bands from 166 k-points that symmetry leaves distinct, and misses further points near the edges by about 1 meV.", "Each mass is that of one parabolic band with as many holes and the same conductivity or Seebeck coefficient.", "The values without an axis are for grains of all orientations side by side.", "While one sign of carrier conducts, the coefficient depends on how the relaxation time changes with energy, and not on its length. The second set of values has scattering in proportion to the density of states, which in doped crystals missed measurements by more, nearly always falling short, and sometimes had the wrong sign.", "Doping only moves the Fermi level in the static crystal's bands, which is crude at 10²¹ per cm³. Phonon drag and polarons are left out, and whether the crystal can be so doped or so heated isn't calculated.", "The remaining notes are on the crystal's structure and ground state.", "The measured crystal that matches it was made under high pressure, and may be only metastable at normal pressure.", "The gap in r²SCAN is typically 20 to 30% too narrow, by our tests."], "caution": "Some of these results are doubtful; see the notes after them.", "structure": {"cell": {"a": 4.177, "c": 6.535}, "sites": [["Li", "4a", 0, 0, 0], ["B", "4b", 0, 0, 0.5], ["O", "8d", 0.3412, 0.25, 0.125]], "relaxed_in": "r²SCAN", "starting_structure": "a measured one from the Crystallography Open Database"}, "values": {"net_doping_per_cm3": [1e+18, 1e+19, 1e+20, 1e+21], "seebeck_coefficient_microvolt_per_K": {"300 K": [692, 495, 300, 133], "600 K": [810, 612, 415, 230], "900 K": [876, 677, 480, 286]}, "seebeck_coefficient_with_scattering_by_density_of_states_microvolt_per_K": {"300 K": [629, 432, 238, 68], "600 K": [723, 525, 327, 139], "900 K": [788, 589, 391, 198]}, "seebeck_coefficient_by_axis_microvolt_per_K": {"a": {"300 K": [692, 495, 300, 132], "600 K": [812, 614, 417, 232], "900 K": [879, 681, 483, 290]}, "c": {"300 K": [692, 494, 300, 133], "600 K": [807, 609, 412, 226], "900 K": [870, 672, 474, 280]}}, "conductivity_over_relaxation_time_1e18_per_ohm_m_s": {"300 K": [0.015, 0.15, 1.5, 14], "600 K": [0.012, 0.12, 1.2, 11], "900 K": [0.0088, 0.088, 0.87, 8.3]}, "conductivity_over_relaxation_time_by_axis_1e18_per_ohm_m_s": {"a": {"300 K": [0.014, 0.14, 1.4, 13], "600 K": [0.011, 0.11, 1.1, 10], "900 K": [0.0083, 0.083, 0.83, 7.9]}, "c": {"300 K": [0.017, 0.17, 1.7, 16], "600 K": [0.013, 0.13, 1.3, 12], "900 K": [0.0097, 0.097, 0.97, 9.2]}}, "fermi_level_below_the_valence_band_top_eV": {"300 K": [-0.14, -0.08, -0.02, 0.07], "600 K": [-0.35, -0.24, -0.12, 0.02], "900 K": [-0.6, -0.42, -0.24, -0.06]}, "conductivity_mass_in_electron_masses": {"300 K": [1.9, 1.9, 1.9, 2.0], "600 K": [2.4, 2.4, 2.4, 2.6], "900 K": [3.2, 3.2, 3.2, 3.4]}, "seebeck_mass_in_electron_masses": {"300 K": [4.7, 4.7, 4.7, 5.1], "600 K": [5.8, 5.8, 5.9, 6.2], "900 K": [6.4, 6.4, 6.4, 6.6]}, "highest_power_factor_over_relaxation_time_1e10_W_per_m_K2_s": {"300 K": 25, "600 K": 57, "900 K": 68}, "doping_at_that_power_factor_per_cm3": {"300 K": 1e+21, "600 K": 1e+21, "900 K": 1e+21}, "seebeck_coefficient_at_that_power_factor_microvolt_per_K": {"300 K": 133, "600 K": 230, "900 K": 286}, "gap_of_these_bands_eV": 8.14}, "ground_state": {"method": "r²SCAN", "program": "dft", "energy_above_hull_meV_per_atom": 0, "magnetic_order": "none"}, "notes_on_the_results": {"notes": ["The bands have a gap of 8.14 eV, against a gap of 8.14 eV without spin–orbit coupling.", "Within 0.3 eV of their top, the valence bands have maxima at the zone-boundary point k = (0.5, 0, 0.5) (4 valleys), at a point near k = (0.25, 0, 0.99) (4 valleys, 0.13 eV lower), at Γ (one valley, 0.13 eV lower), at the zone-boundary point k = (0, 0, 1) (one valley, 0.18 eV lower) and further off at other points. Here k is in the reciprocal axes of the conventional cell. Valleys with a barrier of under 15 meV between them count as one.", "The highest power factor is sought among the dopings of 10¹⁷ to 10²¹ per cm³ that give the coefficient the carriers' own sign, and leave the Fermi level within 0.5 eV of the gap. At 300, 600 and 900 K it is still rising at one of those limits."]}, "run_times": {"this_property": ["r²SCAN+SOC single point with band energies, 2 runs (8 atoms, 144 k-points): 4 s (bands at 75 k-points) and 6 s (bands at 108 k-points) on 16 vCPUs (AMD EPYC).", "r²SCAN+SOC single point with band energies (8 atoms, 144 k-points, bands at 19 k-points): 11 s on 4 vCPUs (Intel Xeon).", "BoltzTraP2, band interpolation and Boltzmann transport (8 atoms, 14 bands, 166 irreducible k-points): 21 s on 4 vCPUs (AMD EPYC).", "BoltzTraP2, band interpolation and search for valleys (8 atoms, 14 bands, 166 irreducible k-points): 6 s on 4 vCPUs (AMD EPYC).", "Together these used 5.2 vCPU-minutes."]}}